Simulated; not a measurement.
{"formula": "Mg5CdS6", "space_group": "C2/m", "property": "point defect", "of": {"defect": "Cd on S's site", "site": ["S", "4i", 0.244, 0, 0.7561]}, "method": {"name": "HSE06 supercell at one k-point, with the atoms held where r²SCAN left them after a search in PBEsol, and corrected for its size", "program": "VASP 6.6.1, with our DFT code for the band gap and the permittivities, and pydefect 0.10.1 for the correction", "known_error": "This sort of defect wasn't checked systematically, but donors' levels deeper than 0.1 eV were 0.3 eV from measured ones on average, and anion vacancies' 0.5 eV."}, "notes": ["VASP then ran HSE06 on six of the defect's structures and on the perfect cell, with the atoms held. Those are the states that were stable in r²SCAN or might become so, and the hybrid hasn't tested any other charge. The valence-band top is the perfect cell's highest level, moved by r²SCAN's step from its k-point to the true top, and the gap of 3.1 eV is HSE06's by our DFT code.", "Each charge's spin was chosen at a k-point that splits degenerate levels, and in PBEsol unless another came close there, so a higher one may be the true one. Only the nearest neighbours are listed, so longer bonds may be left out.", "The remaining notes are on the crystal's structure and ground state.", "The gap in r²SCAN is typically 20 to 30% too narrow, by our tests."], "caution": "Some of these results are doubtful; see the notes after them.", "structure": {"cell": {"a": 6.436, "b": 11.143, "c": 6.434, "beta": 109.52}, "sites": [["Mg", "2a", 0, 0, 0], ["Mg", "4g", 0, 0.3349, 0], ["Mg", "4h", 0, 0.1674, 0.5], ["Cd", "2d", 0, 0.5, 0.5], ["S", "4i", 0.244, 0, 0.7561], ["S", "8j", 0.2448, 0.1704, 0.2466]], "relaxed_in": "r²SCAN", "starting_structure": "a calculated one from the Alexandria database"}, "values": {"host_band_gap_eV": 3.06, "stable_charges": [2, 1, 0, -1], "further_charges_may_be_stable": true, "transition_levels": [{"charges": "+2/+1", "above_valence_band_eV": 2.43, "below_conduction_band_eV": 0.64}, {"charges": "+1/0", "above_valence_band_eV": 2.65, "below_conduction_band_eV": 0.42}, {"charges": "0/-1", "above_valence_band_eV": 2.92, "below_conduction_band_eV": 0.15}]}, "ground_state": {"method": "r²SCAN", "program": "our DFT code", "energy_above_hull_meV_per_atom": 26, "magnetic_order": "none"}, "notes_on_the_results": {"notes": ["Charges from +2 to −4 were calculated, in a supercell of 48 atoms whose images lie 9.8 Å apart. There, at one mean-value k-point, away from Γ, VASP relaxed 24 defect structures with PBEsol, and then, with r²SCAN, the best at each charge that the defect held. A relaxation stops, often at its first step in the second functional, once it is predicted to gain under 4 meV more in the first or 8 meV in the second, and that gain is counted. One that runs out of steps may have up to 50 meV left. The size correction (after Kumagai and Oba) uses a static permittivity of 16.6 to 16.9 by axis. Of two sites it is on the one that is lowest at a charge of −4, by 0.02 eV in PBEsol. Its other charges were started only there, and on another site its levels may differ.", "As the Fermi level rises through the gap, the defect's charge seems to go from +2 to +1, then 0, then −1. (+2/+1) lies 2.43 eV above the valence-band top and 0.64 eV below the conduction-band bottom. (+1/0) lies 2.65 eV above the valence-band top and 0.42 eV below the conduction-band bottom. (0/−1) lies 2.92 eV above the valence-band top and 0.15 eV below the conduction-band bottom.", "Counting from the valence-band top, the study from r²SCAN's energies, in the same gap, has (+2/+1) at 2.09 eV; (+1/−1) unsettled at 3.01 eV. That study's energy at a charge of +1 isn't plain r²SCAN's, whose self-interaction tends to spread a carrier. The trapped electron's energy is taken from its orbital, as calculated in the same structure without that carrier. Not all of that study's levels are settled.", "At a charge of −1, with one unpaired electron, it has 1 Cd at 2.63 Å and 5 Mg at 2.68 to 2.82 Å, where S had 5 Mg at 2.56 to 2.63 Å and 1 Cd at 2.69 Å. At a charge of 0, with two unpaired electrons and 44% of the atoms' spin on two Cd, it has 1 Cd at 2.69 Å and 5 Mg at 2.74 to 2.84 Å, where S had 5 Mg at 2.56 to 2.63 Å and 1 Cd at 2.69 Å. At a charge of +1, with one unpaired electron and 49% of the atoms' spin on two Cd, it has 1 Cd at 2.73 Å and 5 Mg at 2.77 to 2.94 Å, where S had 5 Mg at 2.56 to 2.63 Å and 1 Cd at 2.69 Å. At a charge of +2, it has 5 Mg at 2.88 to 2.96 Å and 1 Cd at 2.88 Å, where S had 5 Mg at 2.56 to 2.63 Å and 1 Cd at 2.69 Å.", "With self-interaction taken out, the study in r²SCAN traps an electron 0.97 eV from the conduction-band bottom, at a charge of +1. Methods can differ by half an eV or more on such a carrier, even on one structure.", "The study in r²SCAN has these doubts, which the hybrid hasn't tested. A separate search, for the crystal's doping limits, found this defect lower, with a formation energy at the valence-band top of −0.65 eV at a charge of +4, −0.71 eV at +3, −0.72 eV at +2 and 7.47 eV at −1, though perhaps on another site. So a stable charge or a level may be missing or wrong here.", "The charge +1 is stable by only 0.11 eV, which is within this method's error, so it may not be stable at all. HSE06 often makes so wide a gap too narrow, by a few tenths of an eV or, in the widest, by over 2 eV, so levels may lie further from one edge or both than is given, and one just inside the true gap may be missed."]}, "run_times": {"this_property": ["Our DFT code, r²SCAN single point (12 atoms, 36 k-points): 10 s on 4 vCPUs (AMD EPYC).", "Our DFT code, HSE06 single point with band energies (12 atoms, 36 k-points, bands at 3 k-points): 44 s on 16 vCPUs (AMD EPYC).", "Our DFT code, r²SCAN single point with band energies (12 atoms, 100 k-points, bands at 4 k-points): 17 s on 4 vCPUs (AMD EPYC).", "Our DFT code, r²SCAN DFPT Γ-point phonons, permittivity and Born charges with their ground state (12 atoms, 80 k-points, further k-points of its own for the field's response): 46 s on 16 vCPUs (AMD EPYC).", "pydefect, finite-size charge corrections, 40 runs: 2 to 4 s each on 4 vCPUs (AMD EPYC), summing to 96 s.", "Its runs, timed or not, include those on the perfect crystal, and the semilocal search for the defect's structures."]}}